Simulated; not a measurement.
{"formula": "Mg4Zn", "space_group": "I4/m", "property": "plasma frequency and Fermi velocity", "method": {"name": "r²SCAN", "program": "The DFT code and BoltzTraP2 26.3.1", "known_error": "In our tests on 28 metals, its plasma frequencies missed the measured ones by 13% in the median and were mostly too high, most of all in the magnets Fe and FeSn, at 1.7 and 2.6 times the measured."}, "notes": ["BoltzTraP2 interpolated the bands from 741 irreducible k-points. The sums over the Fermi surface are at 300 K, without spin–orbit coupling. The plasma frequency is Drude's, unscreened. All electrons are taken to have one mean free path λ, which isn't calculated. Correlations that make electrons heavier are left out."], "values": {"plasma_frequency_eV": 7.56, "rms_fermi_velocity_1e5_m_per_s": 11.0, "resistivity_times_mean_free_path_1e-16_ohm_m2": 9.99, "lowest_plasma_frequency_eV": 6.98, "highest_plasma_frequency_eV": 8.61, "resistivity_times_mean_free_path_along_best_axis_1e-16_ohm_m2": 8.16, "resistivity_times_mean_free_path_along_worst_axis_1e-16_ohm_m2": 11.2}, "structure": {"cell": {"a": 7.086, "c": 4.081}, "sites": [["Mg", "8h", 0.2088, 0.4032, 0], ["Zn", "2a", 0, 0, 0]], "relaxed_in": "r²SCAN", "starting_structure": "a calculated one from the Alexandria database"}, "ground_state": {"method": "r²SCAN", "program": "dft", "energy_above_hull_meV_per_atom": 64, "magnetic_order": "none"}, "notes_on_the_results": {"notes": ["The plasma frequency is 6.98 eV in the ab plane and 8.61 along c, with a root mean square of 7.56. On their own k-mesh, these sums have 0.37 states per eV and atom at the Fermi level.", "The resistivity times λ is 11.2 × 10⁻¹⁶ Ω m² in the ab plane and 8.16 along c, with a harmonic mean of 9.99.", "The remaining notes are on the crystal's structure and ground state.", "Another structure of this formula, one from Alexandria in space group I4/m too, with much the same sites, lies 23 meV per atom below the crystal."]}, "run_times": {"this_property": ["r²SCAN single point with band energies, 4 runs (5 atoms, 500 k-points): from 7 s (bands at 112 k-points) to 10 s (bands at 320 k-points) on 4 vCPUs (AMD EPYC), summing to 34 s.", "r²SCAN single point with band energies (5 atoms, 500 k-points, bands at 741 k-points): 5 s on 16 vCPUs (AMD EPYC).", "BoltzTraP2, band interpolation and Boltzmann transport, 3 runs (5 atoms, 6 bands): from 9 s (282 irreducible k-points) to 13 s (741 irreducible k-points) on 4 vCPUs (Intel Xeon), summing to 34 s.", "Together these used 5.9 vCPU-minutes."]}}